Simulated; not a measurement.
{"formula": "Ba2Pt5Au5", "space_group": "Pmmm", "property": "electric field gradients and quadrupole couplings", "method": {"name": "r²SCAN", "program": "dft", "known_error": "These runs use's own PAW data, which differ from the ground state's."}, "notes": ["The gradients are for atoms at rest. Vzz is the tensor's principal value of largest size. A coupling is the size of eQVzz/h, for the isotope's tabulated quadrupole moment Q (Stone, IAEA, INDC(NDS)-0833, 2021). A site's number counts its element's sites in the structure's order.", "Spin–orbit coupling is left out, which can move the gradients at and beside Pt and Au. In our tests it moved some heavy elements' by next to nothing, and Bi's in Bi₂Se₃ by over half."], "caution": "Some of these results are doubtful; see the notes after them.", "structure": {"cell": {"a": 4.479, "b": 5.621, "c": 9.823}, "sites": [["Ba", "1a", 0, 0, 0], ["Ba", "1g", 0, 0.5, 0.5], ["Pt", "1d", 0.5, 0, 0.5], ["Pt", "4v", 0.5, 0.2503, 0.2539], ["Au", "1f", 0.5, 0.5, 0], ["Au", "2q", 0, 0, 0.333], ["Au", "2r", 0, 0.5, 0.1743]], "relaxed_in": "r²SCAN", "starting_structure": "a calculated one from the Alexandria database"}, "values": {"sites": {"Ba1": {"Vzz_1e21_V_per_m2": 8.39, "asymmetry": 0.45, "isotope": "137Ba", "quadrupole_coupling_size_MHz": 47.9, "highest_NQR_line_MHz": 24.7}, "Ba2": {"Vzz_1e21_V_per_m2": 7.59, "asymmetry": 0.0, "isotope": "137Ba", "quadrupole_coupling_size_MHz": 43.3, "highest_NQR_line_MHz": 21.7}, "Pt1": {"Vzz_1e21_V_per_m2": 19.3, "asymmetry": 0.81}, "Pt2": {"Vzz_1e21_V_per_m2": 19.6, "asymmetry": 0.84}, "Au1": {"Vzz_1e21_V_per_m2": -30.8, "asymmetry": 0.76, "Vzz_axis": "along c", "isotope": "197Au", "quadrupole_coupling_size_MHz": 407, "highest_NQR_line_MHz": 222}, "Au2": {"Vzz_1e21_V_per_m2": -31.8, "asymmetry": 0.01, "Vzz_axis": "along a", "isotope": "197Au", "quadrupole_coupling_size_MHz": 421, "highest_NQR_line_MHz": 210}, "Au3": {"Vzz_1e21_V_per_m2": -32.4, "asymmetry": 0.35, "Vzz_axis": "along a", "isotope": "197Au", "quadrupole_coupling_size_MHz": 428, "highest_NQR_line_MHz": 218}}}, "ground_state": {"method": "r²SCAN", "program": "dft", "energy_above_hull_meV_per_atom": 0, "magnetic_order": "none"}, "notes_on_the_results": {"notes": ["By Löwdin's projections in the DFT code, Au1's d orbitals hold 9.69 electrons, and dxy + dx²−y² − (dxz + dyz)/2 − dz² is +0.05, with z along the axis of Vzz; Au2's d orbitals hold 9.66 electrons, and dxy + dx²−y² − (dxz + dyz)/2 − dz² is +0.08, with z along the axis of Vzz; Au3's d orbitals hold 9.68 electrons, and dxy + dx²−y² − (dxz + dyz)/2 − dz² is +0.06, with z along the axis of Vzz. These counts move charge from anions to cations, so they compare only between sites with like neighbours, and to about 0.03 electron. A positive imbalance makes Vzz more positive, but uneven p orbitals, which aren't counted, often outweigh it.", "The gradient at Pt1 and Pt2 is what is left of large parts that cancel.", "The gradient at Au1, Au2 and Au3 is less sure than the known error says. Those of linear gold(I) were 11 to 38% too small, and those of square-planar gold(III) up to 1.9 mm/s off, most of all where the measured one is near zero.", "At Ba1, Ba2, Pt1 and Pt2, a coarser mesh of k-points may change the gradient by up to a quarter, or by 0.04 × 10²¹ V/m² where it is small.", "We haven't compared a gradient at Pt1 and Pt2 with measurement, so the known error doesn't cover it.", "Where the asymmetry is near 1, Vzz's sign and axis say little."]}, "run_times": {"this_property": ["r²SCAN single point with electric field gradients (12 atoms, 770 k-points): 2.2 min on 4 vCPUs (Intel Xeon).", "r²SCAN single point with electric field gradients on a coarser k-mesh as a check (12 atoms, 360 k-points): 36 s on 4 vCPUs (Intel Xeon).", "r²SCAN single point (12 atoms, 360 k-points): 21 s on 16 vCPUs (AMD EPYC).", "Together these used 17 vCPU-minutes."]}}